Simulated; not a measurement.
{"formula": "MgMnTeO6", "space_group": "P312", "property": "band gap", "method": {"name": "HSE06, without phonons or spin–orbit coupling, but for the values that name the coupling", "program": "dft", "known_error": "In our tests on 44 magnetic insulators of 3d metals, HSE06 missed the measured gap, mostly an edge of absorption, by 0.7 eV on average, and was usually too wide."}, "notes": ["Whether the gap is direct is judged in the zone of the magnetic cell, which is twice as large as the crystal's primitive cell and folds its bands.", "Excitations within a partly filled d shell can absorb light far below this gap.", "That is with the moments along c, and is only an estimate, since a magnet's band edges may be other states in the two methods.", "The remaining notes are on the crystal's structure and ground state.", "r²SCAN+U can choose the wrong magnetic order, or give one to a crystal that really has none."], "values": {"band_gap_eV": 3.87, "gap_type": "indirect", "least_direct_gap_eV": 4.1, "band_gap_with_spin_orbit_eV": 3.87, "sizes_of_the_largest_moments_within_atomic_spheres_μB": {"Mn": 2.62}}, "structure": {"cell": {"a": 4.97, "c": 4.535}, "sites": [["Mg", "1a", 0, 0, 0], ["Mn", "1d", "1/3", "2/3", 0.5], ["Te", "1f", "2/3", "1/3", 0.5], ["O", "6l", 0.0035, 0.3578, 0.7298]], "relaxed_in": "r²SCAN+U (U = 1.7 eV on Mn)", "starting_structure": "a calculated one, made by putting other elements into a structure from the Materials Project or the Crystallography Open Database and relaxing it with the learned potential PET-OMat"}, "ground_state": {"method": "r²SCAN+U", "program": "dft", "energy_above_hull_meV_per_atom": 0, "band_gap_eV": 2.6, "band_gap_with_spin_orbit_eV": 2.6, "magnetic_order": "antiferromagnetic"}, "notes_on_the_results": {"notes": ["Spin–orbit coupling doesn't change the gap in r²SCAN+U on this structure, and so is taken not to change HSE06's."]}, "run_times": {"this_property": ["HSE06 single point with band energies (18 atoms, 36 k-points, bands at 5 k-points, spin-polarised): 45 s on 16 vCPUs (AMD EPYC)."]}}